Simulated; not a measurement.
{"formula": "Ge4Se3S", "space_group": "P-1", "property": "point defect", "of": {"defect": "Eu on Ge's site", "site": ["Ge", "2i", 0.244, 0.8698, 0.3799]}, "method": {"name": "r²SCAN+rVV10 supercell at one k-point, searched from several starting structures in PBEsol, corrected for its size, and set against HSE06's band edges, with the energies of the states that are stable or nearly so from a larger supercell of 144 atoms", "program": "VASP 6.6.1, with our DFT code for the band edges and the permittivity, and pydefect 0.10.1 for the correction", "known_error": "Levels of a 4f shell weren't checked against measurement, but in r²SCAN Eu's lay 1.1 and 2.9 eV nearer the valence band, in two crystals, than an empirical model of spectra puts them; formation energies were 0.5 eV off for Schottky and Frenkel pairs, nearly all in halides, and a like calculation of neutral oxygen vacancies was 0.8 eV off; those tests had no larger supercell."}, "notes": ["Where Eu has a partly filled d or f shell, its levels are less sure, since r²SCAN misplaces such a shell. Spin–orbit coupling is left out, though it is strong in the f shell of Eu.", "The remaining notes are on the crystal's structure and ground state.", "The gap in r²SCAN+rVV10 is typically 20 to 30% too narrow, by our tests."], "caution": "Some of these results are doubtful; see the notes after them.", "values": {"host_band_gap_eV": 1.45, "stable_charges": [0], "transition_levels": [], "formation_energy_with_fermi_level_at_valence_band_top_eV": {"0": 0.52}, "formation_energy_with_fermi_level_in_mid_gap_eV": 0.52, "growth_for_these_energies": {"favours_the_defect": "most", "chemical_potentials_from_elements_at_0_K_eV": {"Eu": -4.51, "Ge": 0.0}, "in_equilibrium_with": ["the phases into which the crystal would decompose, in its place", "elemental Ge", "solid GeSe from Alexandria", "solid Eu₃Ge₂S₇ (structure by analogy)"]}, "unpaired_electrons": {"0": 7}}, "structure": {"cell": {"a": 5.877, "b": 5.877, "c": 11.481, "alpha": 101.78, "beta": 102.24, "gamma": 100.62}, "sites": [["Ge", "2i", 0.1279, 0.2457, 0.1247], ["Ge", "2i", 0.2415, 0.6162, 0.6207], ["Ge", "2i", 0.244, 0.8698, 0.3799], ["Ge", "2i", 0.3624, 0.255, 0.8678], ["Se", "2i", 0.2074, 0.6968, 0.1511], ["Se", "2i", 0.2975, 0.8065, 0.8499], ["Se", "2i", 0.3034, 0.2988, 0.3547], ["S", "2i", 0.1889, 0.2113, 0.6501]], "relaxed_in": "r²SCAN+rVV10", "starting_structure": "an ordered model of a disordered alloy, made by putting other elements into a structure from the Materials Project or the Crystallography Open Database and relaxing it with the learned potential PET-OMat"}, "ground_state": {"method": "r²SCAN+rVV10", "program": "our DFT code", "energy_above_hull_meV_per_atom": 31, "magnetic_order": "none"}, "notes_on_the_results": {"notes": ["Charges from +1 to −1 were calculated, in a supercell of 64 atoms whose images lie 11.8 Å apart. There, at one mean-value k-point, away from Γ, VASP relaxed 27 defect structures with PBEsol, and then, with r²SCAN+rVV10, the best at each charge that the defect held. A relaxation stops, often at its first step in the second functional, once it is predicted to gain under 4 meV more in the first or 8 meV in the second, and that gain is counted. One that runs out of steps may have up to 50 meV left. The size correction (after Kumagai and Oba) uses a static permittivity of 17 to 22 by axis. Each of three sites of Ge had its own search through the charges. The numbers here are for the site Ge3, on which the defect costs least in r²SCAN+rVV10, to within 0.05 eV, at a charge of 0. Of the four sites that Ge has, only three were calculated.", "Aligned by the mean electrostatic potential, HSE06's valence-band top lies 0.15 eV below r²SCAN+rVV10's, and its conduction-band bottom 0.21 eV above r²SCAN+rVV10's, whose gap is 1.10 eV with the supercell's settings. Unless it is said below, a deep level stays put while those edges move, so its depth changes by that edge's shift.", "With r²SCAN+rVV10, VASP also relaxed the states that are stable or nearly so in a larger supercell, of 144 atoms whose images lie 15.6 Å apart, and corrected them likewise. That changed their energies by +0.01 eV at 0. The results include those changes, while the structures and any other state's energy are the first cell's. Counting from the valence-band top, the first cell alone gave no level in the gap.", "The defect is neutral at every Fermi level, with no level in the gap.", "At a charge of 0, with seven unpaired electrons and 98% of the atoms' spin on one Eu, it has 3 S at 2.93 to 3.19 Å, 4 Se at 3.02 to 3.39 Å and 2 Ge at 3.12 to 3.15 Å, where Ge had 1 S at 2.44 Å and 2 Se at 2.56 Å, and lies 0.6 Å off the site.", "These energies put the crystal 31 meV per atom above its competing phases of other formulas, so it is taken as level with them, which narrows the chemical potentials' range or fixes them.", "The levels on the other sites are only for information, and are from r²SCAN+rVV10's energies in the first supercell, counted from HSE06's valence-band top. On Ge1 it costs 0.10 eV more in mid-gap, and has (+1/0) at 0.20 eV. On Ge2 it costs 0.04 eV more in mid-gap, and has no level in the gap.", "These further numbers aren't settled. A state at a charge of +1 isn't counted, since a carrier is too loosely held for this method to be trusted on its energy. If it is counted, then by r²SCAN+rVV10's own states, at +1 and 0, (+1/0) lies 0.04 eV above the valence-band top. A carrier in a wide orbital is counted from its band edge there, and moves with it from r²SCAN to HSE06. The energy of so spread a hole depends on the cell. At its one k-point, the perfect crystal's highest filled level lies 0.19 eV below the valence-band top.", "Each charge's spin was set by Hund's rule. Only the nearest neighbours are listed, so longer bonds may be left out. An element's sites are numbered in the order in which the structure lists them."]}, "run_times": {"this_property": ["Our DFT code, r²SCAN single point (16 atoms, 32 k-points): 13 s on 4 vCPUs (AMD EPYC).", "Our DFT code, r²SCAN single point (16 atoms, 140 k-points): 18 s on 16 vCPUs (AMD EPYC).", "Our DFT code, r²SCAN single point with band energies, 3 runs (16 atoms): from 8 s (60 k-points, bands at 4 k-points) to 20 s (32 k-points, bands at 133 k-points) on 16 vCPUs (AMD EPYC), summing to 41 s.", "Our DFT code, r²SCAN single point with band energies (16 atoms, 32 k-points, bands at 15 k-points): 17 s on 4 vCPUs (AMD EPYC).", "Our DFT code, HSE06 single point with band energies (16 atoms, 60 k-points, bands at 9 k-points): 6.8 min on 32 vCPUs (AMD EPYC).", "Our DFT code, r²SCAN DFPT Γ-point phonons, permittivity and Born charges with their ground state (16 atoms, 84 k-points, 216-point k-mesh for the density and further k-points of its own for the field's response): 7.6 min on 16 vCPUs (AMD EPYC).", "pydefect, finite-size charge corrections, 26 runs: 2 to 4 s each on 4 vCPUs (AMD EPYC), summing to 69 s.", "Its runs, timed or not, include those on the perfect crystal, and any on an element, but not those behind its hull of competing phases."]}}